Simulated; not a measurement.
{"formula": "ZrCuB", "space_group": "Cmcm", "property": "orbital make-up of the electronic states", "method": {"name": "r²SCAN, with Löwdin's projections of the states", "program": "our DFT code", "known_error": "In our tests on 61 crystals, our DFT code and VASP agreed within 0.05 eV on a centre and 1 point on a share nine times in ten, but another choice of orbitals often changes a share by 10 to 60% of itself, and typically moves a centre by 0.1 eV, or by 0.3 for an early metal's d and 0.7 for a metal's p."}, "notes": ["Our DFT code projects the states on free atoms' orbitals, made orthogonal by Löwdin's method, and our own script averages over energy, so counts and shares are approximate.", "A shell's centre is the mean energy of the middle 80% of its filled states, over all its element's atoms, and its marks are the means around their 10% and 90% points. Its count includes its share of the bonds, so a formally empty shell has one too.", "Energies are from the Fermi level, and states are counted down to −12 eV, or −17 for Zr 4d and B 2p. A shell may have gaps between its marks, so its centre is a mean and needn't be a level. Weight in a distant band can pull a mark far out, and the centre too.", "Densities of states are of both spins, and are converged to about 5%, except beside narrow peaks and in dips. Those at the Fermi level are averaged over about 0.1 eV, so beside a steep edge they take in its tail.", "The rest of the states lies in shells that aren't named, such as most elements' outer s, or in no orbital, as between the atoms. Most metals' empty p shells aren't projected on, so their neighbours' counts and shares take in part of that weight."], "values": {"filled_shells": {"Zr 4d": {"electrons_per_atom": 3.1, "centre_eV": -2.63, "lower_mark_eV": -6.5, "upper_mark_eV": -0.5}, "Cu 3d": {"electrons_per_atom": 9.7, "centre_eV": -3.28, "lower_mark_eV": -4.2, "upper_mark_eV": -2.4}, "B 2p": {"electrons_per_atom": 2.6, "centre_eV": -3.63, "lower_mark_eV": -7.6, "upper_mark_eV": -1.2}}, "states_at_the_fermi_level_per_eV_per_atom": 0.27, "mean_states_per_eV_per_atom_in_ranges_from_the_fermi_level": {"−1.5 to 0 eV": 0.44, "−0.3 to 0 eV": 0.33, "0 to 0.3 eV": 0.18, "0 to 1.5 eV": 0.27}, "shares_at_the_fermi_level_percent": {"Zr 4d": 64, "B 2p": 10, "Cu 3d": 8, "the rest": 17}, "states_at_the_fermi_level_per_eV_per_atom_of_its_element": {"Zr 4d": 0.52, "Cu 3d": 0.067, "B 2p": 0.081}}, "structure": {"cell": {"a": 3.484, "b": 13.967, "c": 3.159}, "sites": [["Zr", "4c", 0, 0.097, 0.25], ["Cu", "4c", 0, 0.2921, 0.25], ["B", "4c", 0, 0.4692, 0.25]], "relaxed_in": "r²SCAN", "starting_structure": "a calculated one from the Alexandria database"}, "ground_state": {"method": "r²SCAN", "program": "our DFT code", "energy_above_hull_meV_per_atom": 37, "magnetic_order": "none"}, "notes_on_the_results": {"notes": ["Within 1.5 eV of the Fermi level the density of states, per eV and atom and averaged over about 0.1 eV, is highest (0.57) at −1.10 eV. Within 1.5 eV of the Fermi level it is lowest (0.15) at +0.30 eV."]}, "run_times": {"this_property": ["Our DFT code, r²SCAN single point with density of states (6 atoms, 11×11×11 k-mesh, 7,581-point k-mesh for the density of states): 24 s on 16 vCPUs (AMD EPYC)."]}}